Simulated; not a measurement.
{"material": "amorphous SiO₂/largely crystalline HfO₂ with an oxide layer of 50% Be and 50% Zr", "family": "dipole layers between amorphous silica and largely crystalline hafnia", "design": {"dopant": "Zr", "codopant": "Be", "share": 50}, "added_cations_1e14_per_cm2": {"Be": 3.63, "Zr": 3.63}, "method": "Learned potentials made this structure. NEP89 quenched the two films, and PET-MAD relaxed them, and then, with every mass set to 25 u, melted the middle of the stack at 5000 K, held it at 3200 K for 4.5 ps, cooled it to 1400 K in 9 ps and then to 100 K, and relaxed it. r²SCAN at 500 eV (PAW, Γ point, dipole correction) then relaxed it for up to 12 steps, towards 0.12 eV/Å. Atoms tagged 0 stayed where the potentials put them, and those tagged 2 moved as one body. The undoped stacks' and crystalline oxides' values were calculated beforehand in the DFT code, with the same PAW files. A threshold shift is the vacuum step of a blank, which is the same stack with a layer of HfO₂, less this stack's.", "check_against_measurements": "This method missed its check: for six elements, differences between mean shifts were 0.32 V off, where 0.25 was allowed and predicting no change gives 0.44. That supports a large change's direction, and not its size. The other quantities are unchecked. No measured shift was compared for Be. No measured shift was compared for Zr.", "limits": "There is no silicon channel, gate metal or fixed charge, and the layer was put at the interface by hand. The potentials have no explicit long-range electrostatics. PET-MAD's energies favour large dipoles more than r²SCAN's do, so it probably exaggerates differences between layers. The slab's free faces can set its gap. The melt's height is fixed by an assumed volume for each oxide, which the added thickness mostly repeats.", "note": "This is one small glass. Its step scatters from glass to glass by 0.6 to 1.2 V, depending on the layer, so only the mean of many is a prediction. A state's shares are as the DFT code divides it among the atoms, and another division would give other shares.", "zero_of_the_shifts": "The blank only adds HfO₂ to HfO₂, which should shift nothing, yet its vacuum step lies 0.26 ± 0.05 V from that of the stack with no layer, for an unknown cause. So the zero of these shifts is unsure by about that much, and those from the blank were mostly more negative than the measured ones.", "threshold_shift_of_all_cells_V": {"mean": 0.034, "standard_error": 0.067, "cells": 128, "mean_from_the_stack_with_no_layer": 0.299}, "r2SCAN": {"vacuum_step_hafnia_less_silica_eV": -1.648, "slab_gap_eV": 4.209, "highest_filled_state_shares": {"O": 0.94, "Si": 0.0, "Hf": 0.06, "Zr": 0.0, "Be": 0.0}, "lowest_empty_state_shares": {"O": 0.39, "Si": 0.0, "Hf": 0.15, "Zr": 0.45, "Be": 0.01}, "threshold_shift_V": -0.279, "largest_force_left_eV_per_angstrom": 0.195, "dopants": {"Be": {"effective_coordination_number": 3.14, "oxygen_bond_angstrom": 1.577, "share_of_its_oxygens_on_Si": 0.55, "share_of_its_oxygens_on_Hf": 0.45}, "Zr": {"effective_coordination_number": 5.63, "oxygen_bond_angstrom": 2.091, "share_of_its_oxygens_on_Si": 0.26, "share_of_its_oxygens_on_Hf": 0.63}}, "Si_O_Si_bridges": 43, "oxygens_on_one_Si": 10, "O_O_bonds": 0}, "structure_from_the_learned_potentials": {"cell_angstrom": [10.5, 10.5, 28.0], "elements": "O O O O Si O O Si Si Si O O Si O O O O Si Si O O O O O Si Si O Si O O O O O Si Si Si O Si Si Si Si O O O O O O Si O O O O O O O O O O Si Si Si O O Si O O Si O O O Si O O O O O Hf O O Hf O O O O Hf O O O O O O O Hf O Hf O Hf O O Hf O O Hf Hf Hf Hf O Hf Hf O O Hf O O Hf O O O O O O Hf Hf O Hf O O O O O Hf Hf Hf O O Hf O Hf O O Hf O O O O Zr Zr O Zr O Be O Be O O O Be O O O Zr Be O O", "tags": "10110100000110001001000101100101011111111000110110010101111011101001000121111222212212211111221112221112111221121212212121112112121222221221122211111111111111111111", "positions_angstrom": [[1.012, 8.081, 9.725], [8.428, 9.501, 7.21], [1.347, 2.721, 9.276], [0.522, 5.834, 13.204], [6.46, 1.243, 5.734], [7.328, 6.003, 10.723], [7.334, 5.438, 5.451], [0.918, 10.482, 6.248], [5.293, 10.36, 7.978], [8.407, 6.592, 5.909], [3.147, 2.494, 5.817], [7.945, 5.641, 13.238], [8.31, 7.213, 10.3], [2.041, 4.934, 5.787], [6.105, 4.55, 7.7], [6.341, 0.931, 7.326], [4.846, 0.072, 9.555], [0.314, 2.493, 8.06], [7.405, 8.448, 7.906], [2.18, 10.314, 9.511], [0.814, 1.424, 6.97], [8.409, 8.034, 5.078], [5.873, 8.886, 7.517], [4.536, 5.314, 9.864], [0.693, 5.272, 6.655], [4.385, 8.691, 12.639], [5.647, 9.511, 13.334], [3.574, 0.929, 5.862], [9.287, 2.164, 8.454], [5.544, 2.905, 9.653], [3.861, 0.274, 7.338], [3.624, 9.761, 11.696], [2.281, 0.068, 5.35], [0.867, 9.532, 9.057], [2.735, 5.784, 15.651], [1.42, 5.167, 11.985], [5.495, 5.013, 12.31], [0.529, 6.597, 9.329], [9.274, 1.204, 9.833], [7.101, 5.018, 11.991], [3.436, 0.23, 10.437], [7.872, 6.982, 7.401], [10.147, 10.115, 5.299], [5.003, 0.852, 5.064], [9.008, 7.868, 11.585], [9.426, 6.591, 9.308], [0.218, 3.897, 7.319], [6.548, 2.278, 10.834], [2.793, 1.612, 11.07], [9.927, 5.966, 5.884], [1.153, 6.205, 7.882], [4.779, 7.43, 11.674], [7.592, 0.254, 5.073], [0.218, 8.978, 13.92], [3.555, 4.084, 7.827], [7.726, 1.248, 10.282], [2.967, 5.599, 12.049], [7.419, 3.492, 11.54], [1.345, 2.358, 10.864], [6.264, 4.364, 6.069], [4.423, 5.855, 11.41], [9.956, 10.26, 9.448], [0.918, 5.607, 10.522], [4.898, 4.13, 8.741], [10.341, 1.691, 11.002], [6.743, 2.852, 5.619], [3.355, 4.049, 6.202], [1.332, 3.548, 11.966], [0.94, 9.397, 7.452], [4.732, 4.597, 5.513], [8.635, 9.6, 5.601], [7.494, 8.378, 9.51], [4.521, 9.465, 21.121], [2.786, 9.057, 16.959], [0.089, 9.427, 17.046], [3.355, 8.276, 13.809], [9.365, 4.175, 17.521], [7.29, 0.719, 22.881], [1.992, 9.464, 20.915], [0.75, 2.466, 22.503], [7.289, 7.722, 22.892], [0.646, 7.789, 18.94], [7.289, 4.214, 22.887], [4.846, 4.22, 22.929], [6.955, 9.647, 15.362], [4.846, 7.714, 22.932], [4.525, 2.468, 21.116], [2.818, 0.304, 14.82], [8.428, 7.699, 19.275], [8.375, 4.356, 19.295], [3.249, 6.157, 17.181], [1.641, 6.945, 15.364], [5.994, 2.466, 22.51], [9.768, 9.465, 21.124], [4.172, 1.172, 15.922], [2.58, 4.184, 19.198], [6.48, 2.539, 18.879], [4.847, 0.718, 22.932], [7.24, 5.974, 20.932], [5.993, 9.465, 22.513], [2.665, 2.208, 16.906], [3.203, 7.751, 19.219], [1.783, 9.469, 18.712], [0.744, 5.966, 22.506], [1.883, 2.251, 18.759], [6.922, 9.552, 18.887], [0.598, 0.6, 18.902], [3.406, 7.716, 21.4], [5.989, 5.967, 22.513], [5.722, 4.406, 18.88], [8.502, 0.403, 19.219], [8.653, 7.718, 21.414], [3.824, 2.935, 14.891], [7.239, 9.467, 20.928], [6.889, 5.977, 18.934], [4.523, 5.968, 21.113], [10.102, 4.22, 22.934], [8.304, 0.704, 15.65], [2.043, 7.719, 22.879], [5.86, 0.673, 19.119], [9.769, 5.97, 21.12], [1.942, 6.085, 18.826], [9.529, 0.685, 17.554], [3.072, 0.67, 19.242], [3.409, 4.217, 21.398], [0.098, 2.599, 17.628], [5.854, 7.036, 16.134], [1.996, 2.468, 20.915], [5.814, 7.774, 18.822], [2.043, 4.213, 22.872], [4.492, 7.906, 17.297], [3.411, 0.716, 21.398], [8.657, 4.218, 21.412], [10.102, 0.718, 22.932], [9.772, 2.47, 21.12], [0.748, 9.464, 22.505], [0.198, 5.663, 17.85], [8.66, 0.717, 21.41], [2.042, 0.714, 22.869], [8.068, 6.029, 17.297], [9.618, 7.616, 17.583], [1.993, 5.972, 20.919], [10.1, 7.714, 22.936], [7.245, 2.472, 20.926], [6.205, 4.229, 14.94], [7.403, 5.928, 15.253], [9.505, 7.536, 13.449], [7.982, 9.149, 17.159], [7.16, 2.517, 15.669], [5.639, 2.296, 16.981], [5.678, 0.586, 13.126], [7.797, 8.055, 14.492], [2.519, 3.208, 15.691], [8.582, 4.034, 15.681], [5.721, 1.485, 11.943], [3.951, 5.541, 14.706], [0.534, 5.83, 14.859], [5.35, 9.757, 16.641], [5.938, 1.053, 14.643], [1.655, 4.522, 15.59], [1.924, 9.054, 14.936], [4.682, 4.217, 14.621], [9.654, 6.502, 15.368], [8.053, 2.412, 17.602]]}, "structure_after_r2SCAN": {"cell_angstrom": [10.5, 10.5, 28.0], "elements": "O O O O Si O O Si Si Si O O Si O O O O Si Si O O O O O Si Si O Si O O O O O Si Si Si O Si Si Si Si O O O O O O Si O O O O O O O O O O Si Si Si O O Si O O Si O O O Si O O O O O Hf O O Hf O O O O Hf O O O O O O O Hf O Hf O Hf O O Hf O O Hf Hf Hf Hf O Hf Hf O O Hf O O Hf O O O O O O Hf Hf O Hf O O O O O Hf Hf Hf O O Hf O Hf O O Hf O O O O Zr Zr O Zr O Be O Be O O O Be O O O Zr Be O O", "tags": "10110100000110001001000101100101011111111000110110010101111011101001000121111222212212211111221112221112111221121212212121112112121222221221122211111111111111111111", "positions_angstrom": [[0.912, 8.028, 9.74], [8.428, 9.501, 7.21], [1.361, 2.641, 9.276], [0.594, 5.687, 13.078], [6.46, 1.243, 5.734], [7.283, 5.935, 10.668], [7.334, 5.438, 5.451], [0.918, 10.482, 6.248], [5.293, 10.36, 7.978], [8.407, 6.592, 5.909], [3.147, 2.494, 5.817], [8.097, 5.415, 13.108], [8.302, 7.122, 10.266], [2.041, 4.934, 5.787], [6.105, 4.55, 7.7], [6.341, 0.931, 7.326], [4.862, 0.038, 9.557], [0.314, 2.493, 8.06], [7.405, 8.448, 7.906], [2.221, 10.158, 9.542], [0.814, 1.424, 6.97], [8.409, 8.034, 5.078], [5.873, 8.886, 7.517], [4.547, 5.274, 9.856], [0.693, 5.272, 6.655], [4.557, 8.552, 12.578], [5.938, 9.297, 13.095], [3.574, 0.929, 5.862], [9.287, 2.164, 8.454], [5.519, 2.858, 9.61], [3.861, 0.274, 7.338], [3.736, 9.65, 11.71], [2.281, 0.068, 5.35], [0.864, 9.476, 9.054], [2.979, 5.548, 15.405], [1.51, 5.036, 11.889], [5.571, 4.838, 12.264], [0.52, 6.53, 9.323], [9.268, 1.155, 9.789], [7.174, 4.878, 11.888], [3.463, 0.117, 10.456], [7.872, 6.982, 7.401], [10.147, 10.115, 5.299], [5.003, 0.852, 5.064], [9.012, 7.742, 11.565], [9.419, 6.416, 9.328], [0.218, 3.897, 7.319], [6.558, 2.191, 10.726], [2.773, 1.47, 11.093], [9.927, 5.966, 5.884], [1.153, 6.205, 7.882], [4.862, 7.29, 11.607], [7.592, 0.254, 5.073], [0.379, 8.7, 13.784], [3.555, 4.084, 7.827], [7.707, 1.133, 10.178], [3.048, 5.453, 12.066], [7.5, 3.382, 11.375], [1.343, 2.233, 10.849], [6.264, 4.364, 6.069], [4.491, 5.73, 11.411], [9.967, 10.227, 9.423], [1.051, 5.518, 10.438], [4.898, 4.13, 8.741], [10.314, 1.628, 10.99], [6.743, 2.852, 5.619], [3.355, 4.049, 6.202], [1.374, 3.435, 11.927], [0.94, 9.397, 7.452], [4.732, 4.597, 5.513], [8.635, 9.6, 5.601], [7.536, 8.336, 9.505], [4.665, 9.081, 20.866], [3.114, 8.725, 16.791], [0.471, 9.063, 16.736], [3.661, 8.156, 13.847], [9.611, 3.773, 17.315], [7.434, 0.334, 22.626], [2.136, 9.079, 20.66], [0.894, 2.081, 22.248], [7.434, 7.337, 22.637], [0.853, 7.407, 18.68], [7.433, 3.83, 22.632], [4.99, 3.835, 22.674], [7.188, 9.38, 15.143], [4.99, 7.329, 22.677], [4.669, 2.083, 20.861], [2.884, 0.121, 14.772], [8.603, 7.315, 18.99], [8.552, 3.866, 19.037], [3.417, 5.8, 16.971], [1.886, 6.708, 15.141], [6.139, 2.082, 22.255], [9.912, 9.08, 20.869], [4.352, 1.077, 15.652], [2.798, 3.801, 18.997], [6.788, 2.221, 18.631], [4.992, 0.334, 22.677], [7.385, 5.59, 20.677], [6.137, 9.081, 22.258], [2.927, 2.109, 16.689], [3.392, 7.362, 18.988], [1.994, 9.103, 18.464], [0.888, 5.582, 22.251], [2.08, 1.892, 18.512], [7.104, 9.237, 18.608], [0.785, 0.211, 18.645], [3.551, 7.331, 21.146], [6.133, 5.582, 22.258], [5.954, 4.028, 18.669], [8.693, 0.086, 18.989], [8.798, 7.333, 21.159], [4.016, 2.731, 14.583], [7.383, 9.083, 20.673], [7.039, 5.678, 18.574], [4.668, 5.583, 20.858], [10.246, 3.835, 22.679], [8.561, 0.383, 15.306], [2.187, 7.334, 22.624], [6.08, 0.365, 18.855], [9.914, 5.585, 20.865], [2.138, 5.672, 18.596], [9.741, 0.275, 17.312], [3.256, 0.305, 18.96], [3.554, 3.832, 21.143], [0.357, 2.21, 17.359], [6.153, 6.224, 16.564], [2.14, 2.084, 20.66], [5.976, 7.49, 18.804], [2.187, 3.828, 22.617], [4.706, 7.486, 17.254], [3.556, 0.332, 21.143], [8.802, 3.834, 21.158], [10.247, 0.333, 22.677], [9.916, 2.085, 20.865], [0.892, 9.079, 22.25], [0.47, 5.226, 17.613], [8.804, 0.333, 21.155], [2.187, 0.329, 22.614], [8.453, 5.603, 17.124], [9.86, 7.248, 17.344], [2.138, 5.588, 20.664], [10.245, 7.33, 22.681], [7.389, 2.087, 20.671], [6.449, 3.873, 14.683], [7.627, 5.514, 15.172], [9.626, 7.284, 13.36], [8.385, 8.937, 16.95], [7.434, 2.176, 15.401], [5.905, 1.989, 16.722], [5.875, 0.37, 12.933], [7.865, 7.642, 14.499], [2.719, 3.011, 15.418], [8.829, 3.717, 15.449], [5.776, 1.409, 11.877], [4.29, 5.362, 14.572], [0.755, 5.618, 14.703], [5.79, 9.186, 16.558], [6.105, 0.758, 14.461], [1.886, 4.306, 15.241], [2.059, 8.842, 14.885], [4.941, 4.002, 14.32], [9.89, 6.252, 15.251], [8.327, 2.003, 17.288]]}, "run_times": ["melt and quench of 2 cells with the learned potential PET-MAD, 64 runs (164 atoms): 2,131 to 5,766 s each on 4 vCPUs (AMD EPYC, Intel Xeon).", "r²SCAN relaxation, 128 runs (164 atoms): 101 to 643 s each on 16 vCPUs (AMD EPYC, Intel Xeon).", "HSE06 single point, 4 runs (164 atoms): 531 to 794 s each on 16 vCPUs (AMD EPYC, Intel Xeon)."]}